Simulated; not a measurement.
{"formula": "Al2Se5", "space_group": "C2/m", "property": "dielectric response", "method": {"name": "r²SCAN perturbation theory for the field, and r²SCAN+rVV10 finite displacements for the vibrations, at 0 K", "program": "dft", "known_error": "In our tests against measurements, in r²SCAN, electronic permittivities of main-group and closed-shell compounds were typically 4% too high (65 crystals)."}, "notes": ["The indices and the reflectance, at normal incidence, hold well below the gap and above the vibrations, and the polarisability is by Clausius and Mossotti's relation. A single permittivity is a mean over directions, and the single index and the reflectance follow from the mean electronic permittivity. The principal indices are listed lowest first, and the birefringence is their spread.", "Tensors have x along a and y in the plane of a and b, and a Born tensor is that of the atom at its site's listed position, with a row for each direction of the field. An element's sites are numbered in the structure's order.", "The listed frequencies are harmonic, at Γ and transverse, with each degenerate set given once, and a negative one is imaginary. Stability away from Γ wasn't calculated.", "The remaining notes are on the crystal's structure and ground state.", "The gap in r²SCAN+rVV10 is typically 20 to 30% too narrow, by our tests."], "caution": "Some of these results are doubtful; see the notes after them.", "structure": {"cell": {"a": 12.763, "b": 3.777, "c": 9.018, "beta": 126.53}, "sites": [["Al", "4i", 0.3734, 0, 0.6049], ["Se", "2a", 0, 0, 0], ["Se", "4i", 0.1794, 0, 0.5996], ["Se", "4i", 0.4168, 0, 0.1169]], "relaxed_in": "r²SCAN+rVV10", "starting_structure": "a calculated one from the Alexandria database"}, "values": {"static_permittivity": null, "electronic_permittivity": 7.86, "ionic_permittivity": null, "refractive_index": 2.8, "principal_refractive_indices": [2.231, 2.586, 3.452], "birefringence": 1.221, "reflectance_below_the_gap": 0.225, "electronic_polarisability_Å3_per_formula_unit": 29.0, "static_permittivity_tensor": null, "electronic_permittivity_tensor": [[5.57, 0, -0.81], [0, 11.9, 0], [-0.81, 0, 6.1]], "born_charges_e": [{"site": "Al", "mean": 2.25, "tensor": [[1.2, 0, -0.09], [0, 2.65, 0], [0.94, 0, 2.91]]}, {"site": "Se1", "mean": 2.92, "tensor": [[1.22, 0, -1.11], [0, 7.96, 0], [-1.95, 0, -0.42]]}, {"site": "Se2", "mean": -1.52, "tensor": [[-1.07, 0, 0.07], [0, -2.27, 0], [-0.41, 0, -1.24]]}, {"site": "Se3", "mean": -2.19, "tensor": [[-0.74, 0, 0.58], [0, -4.37, 0], [0.44, 0, -1.46]]}], "infrared_active_frequencies_cm-1": [-54, 59, 70, 135, 178, 195, 290, 367, 402], "permittivity_that_each_adds": null, "other_optical_frequencies_cm-1": [76, 115, 131, 144, 162, 204, 278, 293, 457], "highest_polar_longitudinal_frequency_cm-1": 441}, "ground_state": {"method": "r²SCAN+rVV10", "program": "dft", "energy_above_hull_meV_per_atom": 36, "magnetic_order": "none"}, "notes_on_the_results": {"notes": ["Light that passes straight through the layers has indices of 2.396 and 3.452, which differ by 1.056.", "The static permittivity is too unsure to count as a result. A vibration at Γ is imaginary, at 54i cm⁻¹, so in r²SCAN+rVV10 the crystal would distort, unless zero-point motion or heat holds it. The ions' response holds only at a minimum. Moving the atoms along the vibration at 54i cm⁻¹ would lower the space group to C2. From the electrons and the real vibrations alone, the static permittivity would be 22.6 along b, and from 5.99 to 9.51 in the plane of a and c, with a mean of 12.7. That leaves out a polar vibration that came out imaginary or at zero, so a real crystal's value may be far higher for a field along that vibration's dipole.", "The lowest optical vibration's kinetic energy is 99% Se, and the highest one's 87% Al and 13% Se.", "By site, the lowest vibration's kinetic energy is 80% Se1 and 16% Se3.", "The structure's symmetry forbids piezoelectricity."]}, "run_times": {"this_property": ["r²SCAN+rVV10 finite-difference Γ-point phonons with their ground state (7 atoms, 108 k-points): 41 s on 16 vCPUs (AMD EPYC).", "r²SCAN DFPT permittivity and Born charges with their ground state (7 atoms, 108 k-points, further k-points of its own for the field's response): 32 s on 16 vCPUs (AMD EPYC).", "Together these used 19 vCPU-minutes."]}}